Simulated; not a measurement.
{"material": "amorphous Si₀.₈P₀.₂O₂.₁ on GaN", "family": "amorphous insulators on GaN and silicon carbide", "design": {"channel": "GaN", "host": "Si", "guest": "P", "share": 0.2, "nitrogen": 0}, "what": "one cell of amorphous Si₀.₈P₀.₂O₂.₁", "formula": "O84P8Si32", "method": "Quenched from the melt with the learned potential PET-MAD, which also gave the vibrations, and relaxed with its cell in r²SCAN (our DFT code). The gap with vibrations is from one snapshot, so its difference from the gap at rest is noisy. A gap is at Γ. It passes over one filled level for every 20 anions, and up to as many empty ones that are spread over fewer than ten atoms. The optical permittivity is from r²SCAN in VASP.", "check_against_measurements": {"summary": "Barriers for holes were compared with 18 photoemission values from three groups, mostly of simple oxides on GaN. A change of insulator within one group's values was 0.63 eV off, against 1.03 eV for predicting no change, but among the metal oxides alone it was hardly better than predicting no change. Barriers for electrons failed the same check (1.6 eV off, no better than no change), and oxynitrides, the interface's own dipole and the other properties are unchecked.", "properties": {"barrier for holes": {"bar": "missed, with an error in a change of 0.63 eV, where 0.5 was allowed and predicting no change gives 1.03", "least_change_taken_as_resolved": "0.65 eV"}}, "failed": {"barrier for electrons": "an error in a change of 1.63 eV, against a bar of 0.50 and 1.60 for predicting no change"}}, "known_limit": "Against 12 measured cases on GaN and SiC, ten of this method's conduction edges were within about 0.8 eV, as often high as low. MgO's was about 3 eV too low, and that of an oxide of Al and Ti 1.5 eV too high. So a change in the barrier for electrons between insulators was no better than predicting none.", "caveats": ["By our own rule, a cell is partly crystallised if its cations' strongest Bragg peak is over half a perfect crystal's. Glassy ones have 0.15 to 0.4 of it, and some lie between.", "The hybrid's gaps of these glasses can miss those of real films by about 2 eV either way. Silica's is 9.9 eV against a measured 8.9 (Afanas'ev and Stesmans, 2000), and MgO's barriers on GaN are 2.3 eV for holes and 0.1 for electrons, against a measured 1.2 and 2.8 (Supardan and colleagues, 2019)."], "quench_ps": 13.8, "partly_crystallised": false, "density_g_cm3": 2.327, "optical_permittivity_zz": 2.197, "gap_ev": {"r2scan": 4.986, "hse06": 6.115, "dielectric_dependent_pbe0": 8.998, "dielectric_dependent_pbe0_with_vibrations": 8.837}, "cations": {"P": {"anions_around": 4.0, "median_bond_angstrom": 1.537}, "Si": {"anions_around": 4.031, "median_bond_angstrom": 1.621}}, "largest_force_left_ev_angstrom": 0.054, "structure_from_learned_potential": {"lattice_angstrom": [[12.102, 0.0, 0.0], [0.0, 12.102, 0.0], [0.0, 0.0, 12.102]], "sites_fractional": [["O", 0.7212, 0.6774, 0.0951], ["O", 0.2109, 0.5684, 0.5102], ["O", 0.7327, 0.9933, 0.1318], ["O", 0.7564, 0.5738, 0.9099], ["Si", 0.7697, 0.6912, 0.9724], ["O", 0.8903, 0.3486, 0.2204], ["O", 0.9948, 0.2319, 0.8366], ["Si", 0.6226, 0.1759, 0.5908], ["Si", 0.1578, 0.8297, 0.3226], ["O", 0.262, 0.9101, 0.7208], ["O", 0.9366, 0.2393, 0.4089], ["O", 0.6414, 0.6715, 0.6535], ["Si", 0.6001, 0.2801, 0.3626], ["P", 0.4363, 0.4184, 0.6362], ["O", 0.5903, 0.6129, 0.2557], ["Si", 0.6474, 0.9028, 0.8551], ["O", 0.0524, 0.6509, 0.1435], ["O", 0.4072, 0.4753, 0.2169], ["O", 0.8909, 0.9845, 0.5791], ["Si", 0.0559, 0.1936, 0.7224], ["O", 0.5787, 0.4061, 0.3216], ["O", 0.7128, 0.7974, 0.9104], ["O", 0.5154, 0.8985, 0.8747], ["Si", 0.7639, 0.1169, 0.8704], ["O", 0.3976, 0.4592, 0.0103], ["O", 0.3521, 0.8649, 0.4816], ["P", 0.8383, 0.0543, 0.0967], ["O", 0.2649, 0.7186, 0.6482], ["O", 0.5537, 0.998, 0.2676], ["O", 0.3828, 0.058, 0.3958], ["O", 0.5375, 0.4277, 0.7115], ["Si", 0.7728, 0.6671, 0.6255], ["Si", 0.5148, 0.7146, 0.6391], ["O", 0.3648, 0.0878, 0.1842], ["O", 0.0457, 0.2162, 0.1467], ["O", 0.8078, 0.6358, 0.2941], ["P", 0.304, 0.9703, 0.4505], ["Si", 0.2817, 0.0548, 0.0852], ["O", 0.2965, 0.3024, 0.8777], ["O", 0.1612, 0.2755, 0.7064], ["Si", 0.5314, 0.4704, 0.9798], ["O", 0.4574, 0.7105, 0.7613], ["Si", 0.3122, 0.6059, 0.5893], ["O", 0.8422, 0.597, 0.7162], ["O", 0.7384, 0.4127, 0.7618], ["O", 0.2529, 0.5623, 0.1154], ["Si", 0.8593, 0.105, 0.6314], ["O", 0.1048, 0.6311, 0.9486], ["Si", 0.4538, 0.087, 0.284], ["O", 0.6003, 0.2314, 0.7089], ["Si", 0.4499, 0.8825, 0.9892], ["O", 0.2117, 0.9484, 0.3599], ["Si", 0.2868, 0.2551, 0.7518], ["Si", 0.7025, 0.6843, 0.2275], ["O", 0.7816, 0.6152, 0.505], ["O", 0.7185, 0.2391, 0.8733], ["O", 0.7089, 0.9149, 0.5138], ["O", 0.3516, 0.9707, 0.0073], ["O", 0.1664, 0.7615, 0.8157], ["Si", 0.0266, 0.709, 0.0255], ["Si", 0.8501, 0.315, 0.3534], ["O", 0.4462, 0.4278, 0.5158], ["O", 0.3453, 0.5079, 0.677], ["O", 0.9391, 0.9858, 0.1262], ["O", 0.1096, 0.3552, 0.9654], ["Si", 0.6358, 0.3313, 0.7935], ["O", 0.2665, 0.3532, 0.1083], ["O", 0.0655, 0.8366, 0.0326], ["O", 0.9864, 0.5848, 0.4349], ["O", 0.1286, 0.7464, 0.4203], ["O", 0.5208, 0.8411, 0.5998], ["O", 0.6751, 0.8153, 0.2487], ["O", 0.3996, 0.7594, 0.9766], ["Si", 0.8551, 0.5702, 0.4046], ["Si", 0.1723, 0.6332, 0.2005], ["Si", 0.6247, 0.9211, 0.1861], ["O", 0.1086, 0.0689, 0.722], ["O", 0.5884, 0.4647, 0.1011], ["O", 0.7535, 0.1571, 0.5715], ["O", 0.5119, 0.2056, 0.2921], ["O", 0.3769, 0.3073, 0.6715], ["O", 0.5219, 0.59, 0.9218], ["O", 0.2277, 0.7524, 0.2317], ["P", 0.331, 0.4622, 0.1165], ["Si", 0.0599, 0.9244, 0.1331], ["O", 0.312, 0.1224, 0.7428], ["Si", 0.6139, 0.9329, 0.6082], ["Si", 0.2316, 0.0353, 0.6811], ["O", 0.6736, 0.9118, 0.726], ["O", 0.5773, 0.2492, 0.4903], ["O", 0.1319, 0.5587, 0.7543], ["O", 0.2385, 0.1617, 0.0188], ["O", 0.9619, 0.1898, 0.6294], ["O", 0.8403, 0.1655, 0.1584], ["O", 0.9312, 0.4464, 0.8585], ["O", 0.2966, 0.6101, 0.8751], ["O", 0.5681, 0.3698, 0.9062], ["O", 0.8296, 0.0821, 0.7608], ["O", 0.0867, 0.835, 0.632], ["O", 0.8276, 0.4412, 0.3949], ["Si", 0.2235, 0.29, 0.9901], ["P", 0.1735, 0.6315, 0.8401], ["P", 0.8352, 0.8798, 0.5267], ["O", 0.8837, 0.8426, 0.4233], ["Si", 0.8187, 0.5053, 0.8108], ["O", 0.8307, 0.7901, 0.6221], ["O", 0.5425, 0.8871, 0.0869], ["O", 0.7275, 0.2577, 0.335], ["O", 0.1568, 0.5589, 0.308], ["O", 0.0513, 0.8682, 0.2523], ["O", 0.5629, 0.0548, 0.5929], ["O", 0.9058, 0.311, 0.0225], ["Si", 0.1164, 0.6126, 0.4259], ["P", 0.1862, 0.8075, 0.6929], ["O", 0.1691, 0.9975, 0.1268], ["O", 0.2473, 0.0397, 0.5453], ["P", 0.9349, 0.2632, 0.1394], ["Si", 0.4203, 0.6678, 0.8802], ["Si", 0.5472, 0.4901, 0.227], ["Si", 0.9857, 0.339, 0.9158], ["O", 0.9019, 0.711, 0.9843], ["O", 0.8513, 0.0841, 0.9749], ["O", 0.6758, 0.0226, 0.9051], ["O", 0.4344, 0.6511, 0.5525]]}, "structure_after_r2scan": {"lattice_angstrom": [[11.888, 0.248, -0.089], [0.248, 12.093, 0.038], [-0.089, 0.038, 12.367]], "sites_fractional": [["O", 0.7257, 0.6688, 0.0897], ["O", 0.2163, 0.5692, 0.508], ["O", 0.7254, 0.9944, 0.1239], ["O", 0.7628, 0.5863, 0.8986], ["Si", 0.7712, 0.6961, 0.9707], ["O", 0.8795, 0.3455, 0.2182], ["O", 0.9938, 0.226, 0.8429], ["Si", 0.62, 0.1767, 0.5916], ["Si", 0.1547, 0.8316, 0.3267], ["O", 0.2694, 0.9068, 0.72], ["O", 0.9509, 0.2351, 0.4028], ["O", 0.6478, 0.6716, 0.6505], ["Si", 0.6017, 0.2747, 0.3645], ["P", 0.4298, 0.4181, 0.6437], ["O", 0.595, 0.6068, 0.2462], ["Si", 0.6412, 0.9099, 0.8549], ["O", 0.0534, 0.6574, 0.1431], ["O", 0.4111, 0.4735, 0.2109], ["O", 0.8946, 0.9795, 0.5826], ["Si", 0.0538, 0.1917, 0.7289], ["O", 0.5794, 0.4009, 0.3191], ["O", 0.7068, 0.8057, 0.9173], ["O", 0.5073, 0.91, 0.875], ["Si", 0.7649, 0.1164, 0.8648], ["O", 0.3975, 0.4618, 0.0083], ["O", 0.3516, 0.8573, 0.4781], ["P", 0.8299, 0.0566, 0.0918], ["O", 0.2622, 0.7167, 0.6493], ["O", 0.555, 0.9915, 0.2668], ["O", 0.383, 0.05, 0.3955], ["O", 0.5334, 0.4282, 0.717], ["Si", 0.7795, 0.6637, 0.6181], ["Si", 0.5178, 0.7165, 0.6418], ["O", 0.3638, 0.0873, 0.1882], ["O", 0.0341, 0.2069, 0.1429], ["O", 0.813, 0.6293, 0.2902], ["P", 0.3031, 0.9667, 0.4513], ["Si", 0.2778, 0.0558, 0.0924], ["O", 0.2979, 0.2958, 0.8819], ["O", 0.1567, 0.2748, 0.7149], ["Si", 0.534, 0.4662, 0.9801], ["O", 0.4652, 0.7119, 0.7632], ["Si", 0.3148, 0.6068, 0.589], ["O", 0.8506, 0.5896, 0.7064], ["O", 0.7345, 0.42, 0.7624], ["O", 0.2533, 0.5674, 0.1155], ["Si", 0.8611, 0.0997, 0.6346], ["O", 0.1113, 0.6432, 0.9506], ["Si", 0.4534, 0.083, 0.2875], ["O", 0.6023, 0.2353, 0.7061], ["Si", 0.4469, 0.8853, 0.9877], ["O", 0.204, 0.9501, 0.3669], ["Si", 0.2861, 0.252, 0.7575], ["Si", 0.707, 0.6775, 0.2191], ["O", 0.7839, 0.6154, 0.4985], ["O", 0.7271, 0.2425, 0.8641], ["O", 0.7076, 0.9159, 0.5206], ["O", 0.3435, 0.9706, 0.0125], ["O", 0.1604, 0.7676, 0.8099], ["Si", 0.0297, 0.7182, 0.0274], ["Si", 0.8559, 0.3085, 0.3535], ["O", 0.4382, 0.4265, 0.5258], ["O", 0.3413, 0.5118, 0.682], ["O", 0.9333, 0.99, 0.1294], ["O", 0.1056, 0.3543, 0.9683], ["Si", 0.6351, 0.3354, 0.7902], ["O", 0.2688, 0.3569, 0.1049], ["O", 0.0681, 0.8442, 0.0381], ["O", 0.9904, 0.5773, 0.4325], ["O", 0.1239, 0.7456, 0.4189], ["O", 0.5179, 0.8439, 0.6036], ["O", 0.6802, 0.8097, 0.2384], ["O", 0.4033, 0.7618, 0.9721], ["Si", 0.8573, 0.5636, 0.4015], ["Si", 0.1745, 0.6382, 0.203], ["Si", 0.6246, 0.9184, 0.181], ["O", 0.1133, 0.0675, 0.725], ["O", 0.593, 0.4544, 0.0994], ["O", 0.7525, 0.1513, 0.5728], ["O", 0.5124, 0.1994, 0.2979], ["O", 0.373, 0.3091, 0.6802], ["O", 0.5267, 0.5872, 0.9244], ["O", 0.2292, 0.7548, 0.2378], ["P", 0.3324, 0.4645, 0.1128], ["Si", 0.0583, 0.9292, 0.1383], ["O", 0.3177, 0.12, 0.7417], ["Si", 0.6113, 0.9339, 0.6126], ["Si", 0.2378, 0.0337, 0.6809], ["O", 0.6713, 0.9088, 0.7292], ["O", 0.5751, 0.2493, 0.4897], ["O", 0.127, 0.5629, 0.7626], ["O", 0.2349, 0.1635, 0.0253], ["O", 0.9582, 0.189, 0.6365], ["O", 0.8222, 0.1707, 0.1464], ["O", 0.9313, 0.4437, 0.8559], ["O", 0.3004, 0.6165, 0.8709], ["O", 0.5688, 0.3664, 0.9052], ["O", 0.8331, 0.0734, 0.761], ["O", 0.0894, 0.8487, 0.6265], ["O", 0.8289, 0.4361, 0.3941], ["Si", 0.2243, 0.2905, 0.9918], ["P", 0.1729, 0.6385, 0.8407], ["P", 0.8374, 0.8789, 0.5284], ["O", 0.8829, 0.8454, 0.4246], ["Si", 0.8198, 0.5085, 0.805], ["O", 0.8381, 0.7849, 0.618], ["O", 0.5412, 0.8876, 0.0837], ["O", 0.7319, 0.2498, 0.3417], ["O", 0.1625, 0.5614, 0.3068], ["O", 0.0472, 0.8716, 0.254], ["O", 0.5585, 0.0581, 0.5979], ["O", 0.8976, 0.3161, 0.0213], ["Si", 0.119, 0.6113, 0.4227], ["P", 0.1867, 0.8119, 0.6911], ["O", 0.1663, 0.0019, 0.1364], ["O", 0.2534, 0.0376, 0.548], ["P", 0.9229, 0.2623, 0.1358], ["Si", 0.4253, 0.67, 0.8786], ["Si", 0.553, 0.4841, 0.2221], ["Si", 0.9811, 0.3354, 0.918], ["O", 0.9031, 0.7221, 0.9848], ["O", 0.848, 0.0797, 0.9721], ["O", 0.6684, 0.032, 0.8959], ["O", 0.4386, 0.6502, 0.5586]]}, "run_times": ["r²SCAN and HSE06 on the channel's crystal in our DFT code (4 atoms): 11 s on 16 vCPUs (Intel Xeon).", "melt, quench and vibrations of the glass with PET-MAD, 6 runs (124 atoms): 1,257 to 6,115 s each on 4 vCPUs (AMD EPYC, Intel Xeon).", "r²SCAN relaxation of the glass in our DFT code, 6 runs (124 atoms): 129 to 330 s each on 16 vCPUs (AMD EPYC, Intel Xeon).", "levels of the glass in our DFT code, once with HSE06 and twice with dielectric-dependent PBE0, 6 runs (124 atoms): 301 to 378 s each on 16 vCPUs (AMD EPYC).", "melt and quench of the insulator on the channel with PET-MAD, 10 runs (301 atoms): 1,479 to 1,804 s each on 16 vCPUs (AMD EPYC).", "r²SCAN relaxation of the stack in our DFT code, 10 runs (391 atoms): 347 to 816 s each on 16 vCPUs (AMD EPYC, Intel Xeon)."]}